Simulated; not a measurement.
{"formula": "Pt2Cu3", "space_group": "C2/m", "property": "orbital make-up of the electronic states", "method": {"name": "r²SCAN, with Löwdin's projections of the states", "program": "our DFT code", "known_error": "In our tests on 61 crystals, our DFT code and VASP agreed within 0.05 eV on a centre and 1 point on a share nine times in ten, but another choice of orbitals often changes a share by 10 to 60% of itself, and typically moves a centre by 0.1 eV, or by 0.3 for an early metal's d and 0.7 for a metal's p."}, "notes": ["Our DFT code projects the states on free atoms' orbitals, made orthogonal by Löwdin's method, and our own script averages over energy, so counts and shares are approximate.", "A shell's centre is the mean energy of the middle 80% of its filled states, over all its element's atoms, and its marks are the means around their 10% and 90% points. Its count includes its share of the bonds, so a formally empty shell has one too.", "Energies are from the Fermi level, and states are counted down to −12 eV. A shell may have gaps between its marks, so its centre is a mean and needn't be a level. Weight in a distant band can pull a mark far out, and the centre too.", "Densities of states are of both spins, and are converged to about 5%, except beside narrow peaks and in dips. Those at the Fermi level are averaged over about 0.1 eV, so beside a steep edge they take in its tail.", "The rest of the states lies in shells that aren't named, such as most elements' outer s, or in no orbital, as between the atoms. Most metals' empty p shells aren't projected on, so their neighbours' counts and shares take in part of that weight.", "These states are calculated without spin–orbit coupling, which would split Pt 5d."], "values": {"filled_shells": {"Pt 5d": {"electrons_per_atom": 9.2, "centre_eV": -3.19, "lower_mark_eV": -5.5, "upper_mark_eV": -0.6}, "Cu 3d": {"electrons_per_atom": 9.8, "centre_eV": -2.55, "lower_mark_eV": -4.4, "upper_mark_eV": -1.2}}, "states_at_the_fermi_level_per_eV_per_atom": 0.49, "mean_states_per_eV_per_atom_in_ranges_from_the_fermi_level": {"−1.5 to 0 eV": 1.34, "−0.3 to 0 eV": 0.64, "0 to 0.3 eV": 0.38, "0 to 1.5 eV": 0.31}, "shares_at_the_fermi_level_percent": {"Pt 5d": 55, "Cu 3d": 23, "the rest": 23}, "states_at_the_fermi_level_per_eV_per_atom_of_its_element": {"Pt 5d": 0.67, "Cu 3d": 0.18}}, "structure": {"cell": {"a": 8.269, "b": 3.785, "c": 5.864, "beta": 134.13}, "sites": [["Pt", "4i", 0.4077, 0, 0.2019], ["Cu", "2a", 0, 0, 0], ["Cu", "4i", 0.1982, 0, 0.5971]], "relaxed_in": "r²SCAN", "starting_structure": "a calculated one from the Alexandria database"}, "ground_state": {"method": "r²SCAN", "program": "our DFT code", "energy_above_hull_meV_per_atom": 37, "magnetic_order": "none"}, "notes_on_the_results": {"notes": ["Within 1.5 eV of the Fermi level the density of states, per eV and atom and averaged over about 0.1 eV, is highest (2.34) at the lower end of that range. Within 1.5 eV of the Fermi level it is lowest (0.28) at the upper end of that range."]}, "run_times": {"this_property": ["Our DFT code, r²SCAN single point with density of states (5 atoms, 11×11×11 k-mesh, 21×21×21 k-mesh for the density of states): 70 s on 16 vCPUs (Intel Xeon)."]}}